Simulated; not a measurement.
{"formula": "BaBiTe2F", "space_group": "P4/nmm", "property": "band gap under pressure", "method": {"name": "r²SCAN+rVV10, from cells of slightly less and more volume with the shape and atoms relaxed, at 0 K", "program": "dft", "known_error": "In our tests of r²SCAN on nine mostly stiff crystals without moments, the gap's dE/d ln V was on average 1.0 eV from the measured one and its dE/dP 7 meV per GPa, though a soft crystal's error per GPa can be many times that."}, "notes": ["The remaining notes are on the crystal's structure and ground state.", "The ground state's two gaps alone don't show whether spin–orbit coupling has inverted the bands.", "Without spin–orbit coupling, the gap in r²SCAN+rVV10 of a compound of Pb, Bi or Po can be far wider than the real one, as it is in PbTe and Bi₂Te₃.", "With spin–orbit coupling a gap in r²SCAN+rVV10 is usually too narrow, unless the bands are inverted, so it needn't be nearer the real one than the gap without."], "caution": "Some of these results are doubtful; see the notes after them.", "structure": {"origin_choice": 2, "cell": {"a": 4.461, "c": 15.795}, "sites": [["Ba", "2c", 0.25, 0.25, 0.0919], ["Bi", "2c", 0.25, 0.25, 0.628], ["Te", "2c", 0.25, 0.25, 0.4026], ["Te", "2c", 0.25, 0.25, 0.8075], ["F", "2a", 0.75, 0.25, 0]], "relaxed_in": "r²SCAN+rVV10", "starting_structure": "a calculated one from the Alexandria database"}, "values": {"gap_slope_with_pressure_meV_per_GPa": -43.2, "gap_slope_with_log_volume_eV": 1.83, "least_direct_gap_slope_with_log_volume_eV": 1.21, "hydrostatic_bulk_modulus_GPa": 42.4}, "ground_state": {"method": "r²SCAN+rVV10", "program": "dft", "energy_above_hull_meV_per_atom": 43, "band_gap_eV": 0.65, "band_gap_with_spin_orbit_eV": 0.07, "magnetic_order": "none"}, "notes_on_the_results": {"notes": ["With 2% less and more volume (steps of 0.02 in ln V), and the shape and atoms relaxed, the pressure changes by +0.88 and −0.81 GPa, which is a bulk modulus of 42.4 GPa. Each 1% of volume changes a by 0.24% and c by 0.52%.", "The r²SCAN+rVV10 gap changes by −38 meV when squeezed and by +36 meV when stretched, so dE/d ln V is 1.83 eV and dE/dP is −43.2 meV per GPa.", "The least direct gap changes by −26 meV when squeezed and by +23 meV when stretched, so its dE/d ln V is 1.21 eV and its dE/dP is −28.6 meV per GPa.", "Its elastic constants didn't settle whether the structure is mechanically stable, and these results are for it with its symmetry kept.", "Spin–orbit coupling more than halves the gap in r²SCAN+rVV10, so these values, which leave it out, may be far off."]}, "run_times": {"this_property": ["r²SCAN+rVV10 relaxation in a fixed cell, 5 runs (10 atoms, 144 k-points): from 9 s (1 step) to 15 s (4 steps) on 16 vCPUs (AMD EPYC), summing to 65 s.", "r²SCAN+rVV10 single point with band energies, 3 runs (10 atoms, 72 k-points, bands at 29 k-points): 15 to 17 s each on 4 vCPUs (AMD EPYC), summing to 49 s.", "Together these used 21 vCPU-minutes."]}}